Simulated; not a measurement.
{"material": "amorphous Nb₅₄Ti₄₆ oxide", "family": "optical oxide films and glasses", "design": {"base": "Ti", "second": "Nb", "second_percent": 54, "third": null, "third_percent": 0, "fourth": null, "fourth_percent": 0}, "nominal_atomic_percent": {"Nb": 16.51, "O": 69.42, "Ti": 14.07}, "method": "The learned potential PET-MAD-S 1.6 cooled 6 melts of about 99 atoms (starting temperature 3100 to 3700 K) at 68 to 81 K/ps, with its pressure corrected to DFT's, to 45% of their starting temperature, and then to 300 K in a few ps. r²SCAN+rVV10 then relaxed each glass's atoms and volume at 0 K. Springs kept the hot anions from pairing. So fast a quench leaves more disorder than a real glass has, and the composition may really crystallise or unmix. VASP then calculated the cells in r²SCAN+rVV10 at one k-point, without spin. A cell counts as relaxed if no force is over 0.15 eV/Å. A learned potential proposes how the ions follow a strain or a field, and directions in which it slides are pinned. That can leave one cell's modulus a fifth too high. The moduli are Voigt's averages, an upper bound. Neighbours are counted within 1.32 times the cation's usual distance to its three nearest anions, and their means are over the cations. The mean bond length averages each kind of bond's median. The formation energy is from the elements' crystals and molecules, whose runs had their own cutoff and k-meshes, with no correction. The electrons' responses are plain r²SCAN's. The spectrum is of independent electrons on a finer mesh, with the empty bands raised by HSE06's shift. Tauc's line is fitted where α is 30,000 to 200,000 per cm, and no gap is given where it ends well below the cells' lowest transitions. The index is at 633 nm, from ε∞ in a finite field, with that spectrum's dispersion.", "check_against_measurements": {"summary": "Against measurements on dense films and bulk glasses of oxides and oxynitrides, this method's mean error, and its root-mean-square error in a change, were: density 1% low and 5% (45 cases); Young's modulus 18% low and 21% (29 cases); index 1% high and 3% (34 cases); dielectric constant κ 3% low and 37% (76 cases); Tauc gap 13% low and 23% (31 cases, and 1 with no value). Over amorphous materials of all sorts, they were 1% high and 2% for 50 bond lengths, and 1% high and 13% for 53 coordination numbers. No formation energy or thermal conductivity was compared.", "properties": {"density": {"bar": "met", "least_change_taken_as_resolved": "12%"}, "Young's modulus": {"bar": "missed, with an error in a change of 21% (23% among films), against a bar of 11% and 64% for predicting no change", "least_change_taken_as_resolved": "26%"}, "refractive index": {"bar": "missed, with an error in a change of 4.1% among films, against a bar of 3.5% and 19% for predicting no change", "least_change_taken_as_resolved": "7%"}, "dielectric constant κ": {"bar": "missed, with an error in a change of 37% (45% among films), against a bar of 15% and 90% for predicting no change", "least_change_taken_as_resolved": "57%"}, "Tauc gap": {"bar": "missed, with an error in a change of 23%, against a bar of 9% and 39% for predicting no change", "least_change_taken_as_resolved": "26%"}, "mean bond length": {"bar": "missed, with an error in a change of 2.7% among films, against a bar of 2% and 22% for predicting no change", "least_change_taken_as_resolved": "4%"}, "mean coordination number": {"bar": "missed, with an error in a change of 13% (15% among films), against a bar of 10% and 69% for predicting no change", "least_change_taken_as_resolved": "17%"}}}, "density_g_per_cm3": {"mean": 4.22, "standard_error": 0.052, "cells": 6}, "youngs_modulus_gpa": {"mean": 92.81, "standard_error": 5.955, "cells": 6}, "refractive_index": {"mean": 2.29, "standard_error": 0.02, "cells": 4}, "static_dielectric_constant": {"mean": 25.892, "standard_error": 0.971, "cells": 4}, "tauc_gap_ev": {"mean": 4.142, "standard_error": 0.023, "cells": 4}, "mean_coordination": {"mean": 5.635, "standard_error": 0.061, "cells": 6}, "mean_bond_length_angstrom": {"mean": 1.952, "standard_error": 0.008, "cells": 6}, "formation_energy_ev_per_atom": {"mean": -3.034, "standard_error": 0.005, "cells": 6}, "reuss_lower_bound_on_youngs_modulus_gpa": 80.948, "neighbours": {"Nb": {"O": {"number": 5.786, "median_distance_angstrom": 1.976}}, "O": {"Nb": {"number": 1.38, "median_distance_angstrom": 1.976}, "Ti": {"number": 1.102, "median_distance_angstrom": 1.923}}, "Ti": {"O": {"number": 5.458, "median_distance_angstrom": 1.923}}}, "spectrum": {"note": "Near and below the gap it includes the defect states that so fast a quench leaves.", "photon_energy_ev": [3.1, 3.6, 4.1, 4.6, 5.1, 5.6, 6.1, 6.6, 7.1], "epsilon_2": [0.0, 0.0, 0.026, 1.184, 4.096, 6.304, 6.926, 6.473, 5.843]}, "notes_on_the_results": {"remarks": ["HSE06's highest filled and lowest empty levels at Γ, which may be a defect's, lie 4.18, 4.33, 3.96, 4.13 eV apart in the cells. It puts the six levels on each side of the gap 1.12 eV further apart, on average, than r²SCAN does.", "Tauc's line is fitted to the cells' mean r²SCAN spectrum of independent electrons, raised by that much, where α is 30,000 to 200,000 cm⁻¹. α first reaches 10,000 cm⁻¹ at 4.25 eV and 100,000 cm⁻¹ at 4.65 eV.", "The cells' own indices are 2.249, 2.263, 2.314, 2.330, and those cells' mean density is 4.253 g/cm³."]}, "run_times": ["melt and quench on the learned potential PET-MAD-S 1.6 (with VASP's single points, to correct its pressure), 6 runs (98 to 102 atoms): 5,476 to 7,797 s each on 4 vCPUs (AMD EPYC, Intel Xeon).", "r²SCAN+rVV10 relaxation in VASP, 6 runs (98 to 102 atoms): 540 to 2,564 s each on 16 vCPUs (AMD EPYC, Intel Xeon).", "r²SCAN response to a field in VASP, 4 runs (98 atoms): 2,027 to 3,340 s each on 16 vCPUs (AMD EPYC).", "r²SCAN+rVV10 force constants in VASP, 4 runs (98 atoms): 759 to 952 s each on 16 vCPUs (AMD EPYC).", "r²SCAN+rVV10 elastic constants in VASP, 6 runs (98 to 102 atoms): 1,088 to 1,974 s each on 16 vCPUs (AMD EPYC).", "HSE06 levels in VASP, 4 runs (98 atoms): 229 to 418 s each on 16 vCPUs (AMD EPYC, Intel Xeon).", "r²SCAN optical spectrum in VASP, 4 runs (98 atoms): 563 to 1,030 s each on 16 vCPUs (AMD EPYC, Intel Xeon)."]}